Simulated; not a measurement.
{"series": "The resistivity of foreign atoms on the Si site of CoSi2", "what_changes": "the foreign element", "about": "These values are gathered from the members' own records, and the series may have further members that aren't given here. A pair of members is compared in the methods that have both. The methods disagree on it if two put it in opposite orders, each by more than any stated margin, and it's otherwise too close to tell if one is within that margin. Signs are counted likewise. A percentage is null where the mean size is within the margin. Agreement between methods doesn't show that they're right.", "quantities": [{"quantity": "the added resistivity in the dilute limit, in µΩ·cm per at.%, as a mean over directions", "methods_and_checks": ["The cold residual resistivity of a lone relaxed defect, by plane-wave PAW DFT, with no spin–orbit coupling. This method passed its lab check on elemental metals. The main method differed from the measured residual resistivities of 67 solutes and vacancies, in 12 elemental metals, by 30% on average, where our limit for passing is 35%. The 6 vacancies were off by a factor of 1.6 on average (5 too high), and the 12 solutes in cobalt by a factor of 1.6 on average (11 too low). The worst was a magnetic solute, too low by a factor of 4.9 in r²SCAN, but within a quarter in three other functionals. The main method differed from 6 less certain values, among them Ru's only two, by a factor of 2.3 on average. We found no measurement for Rh, Ir or a compound."], "members": [{"member": "H bound to a vacancy on the Si site", "r²SCAN": 20.5, "PBEsol": 20.1, "RPBE": 20.4, "LAK": 20.8}, {"member": "B", "r²SCAN": 20.3, "PBEsol": 20.0, "RPBE": 20.4, "LAK": 20.8}, {"member": "C", "note": "Its r²SCAN energy of formation is about 0.3 eV lower than in the small cell, and so may not have converged.", "r²SCAN": 21.9, "PBEsol": 21.7, "RPBE": 22.2, "LAK": 22.1}, {"member": "O bound to a vacancy on the Si site", "r²SCAN": 18.5, "PBEsol": 18.6, "RPBE": 18.7, "LAK": 18.4}, {"member": "F bound to a vacancy on the Si site", "r²SCAN": 17.7, "PBEsol": 17.6, "RPBE": 18.0, "LAK": 17.8}, {"member": "Mg", "r²SCAN": 7.64, "PBEsol": 7.12, "RPBE": 7.19, "LAK": 8.0}, {"member": "Al", "r²SCAN": 1.16, "PBEsol": 1.1, "RPBE": 1.1, "LAK": 1.21}, {"member": "P", "r²SCAN": 0.642, "PBEsol": 0.634, "RPBE": 0.662, "LAK": 0.668}, {"member": "S", "r²SCAN": 2.54, "PBEsol": 2.62, "RPBE": 2.87, "LAK": 2.61}, {"member": "Cl", "r²SCAN": 8.58, "PBEsol": 10.2, "RPBE": 11.5, "LAK": 8.31}, {"member": "Ar", "r²SCAN": 16.6, "PBEsol": 15.9, "RPBE": 16.5, "LAK": 17.3}, {"member": "Ti", "r²SCAN": 9.16, "PBEsol": 9.41, "RPBE": 8.91, "LAK": 8.82}, {"member": "V", "r²SCAN": 9.86, "PBEsol": 10.1, "RPBE": 9.86, "LAK": 9.62}, {"member": "Cr", "note": "Its final runs have a smearing of 0.03 eV, in place of our usual 0.1, unless this note says otherwise.", "r²SCAN": 13.8, "PBEsol": 13.9, "RPBE": 13.8, "LAK": 13.8}, {"member": "Mn", "note": "It has a moment only in r²SCAN, PBEsol and RPBE, and r²SCAN tends to overstate metals' moments.", "r²SCAN": 16.7, "PBEsol": 20.0, "RPBE": 18.7}, {"member": "Fe", "r²SCAN": 17.4, "PBEsol": 20.6, "RPBE": 19.2}, {"member": "Ni", "note": "In r²SCAN it's only metastable, since the same atoms are 0.29 eV lower as a pair: Ni on one of Co's sites, near Co on the Si site. But that pair is the higher in PBEsol and RPBE.", "r²SCAN": 25.0, "PBEsol": 24.6, "RPBE": 24.8, "LAK": 25.4}, {"member": "Cu", "r²SCAN": 18.6, "PBEsol": 17.7, "RPBE": 18.1, "LAK": 19.4}, {"member": "Zn", "r²SCAN": 7.0, "PBEsol": 6.41, "RPBE": 6.64, "LAK": 7.56}, {"member": "Ga", "r²SCAN": 1.47, "PBEsol": 1.37, "RPBE": 1.42, "LAK": 1.51}, {"member": "Ge", "r²SCAN": 0.161, "PBEsol": 0.158, "RPBE": 0.165, "LAK": 0.155}, {"member": "Zr", "r²SCAN": 15.5, "PBEsol": 15.5, "RPBE": 14.7, "LAK": 15.1}, {"member": "Nb", "r²SCAN": 12.4, "PBEsol": 12.7, "RPBE": 12.1, "LAK": 11.9}, {"member": "Mo", "r²SCAN": 13.9, "PBEsol": 14.1, "RPBE": 13.9, "LAK": 13.6}, {"member": "Ru", "r²SCAN": 22.8, "PBEsol": 22.8, "RPBE": 23.0, "LAK": 22.7}, {"member": "Rh", "r²SCAN": 27.6, "PBEsol": 27.3, "RPBE": 27.5, "LAK": 27.8}, {"member": "Pd", "r²SCAN": 26.3, "PBEsol": 25.8, "RPBE": 25.9, "LAK": 26.6}, {"member": "Ag", "r²SCAN": 19.2, "PBEsol": 18.2, "RPBE": 18.5, "LAK": 20.1}, {"member": "In", "r²SCAN": 3.43, "PBEsol": 3.17, "RPBE": 3.25, "LAK": 3.68}, {"member": "Sn", "r²SCAN": 1.29, "PBEsol": 1.24, "RPBE": 1.28, "LAK": 1.35}, {"member": "Sb", "r²SCAN": 0.964, "PBEsol": 0.979, "RPBE": 1.05, "LAK": 0.991}, {"member": "Hf", "r²SCAN": 13.3, "PBEsol": 13.4, "RPBE": 12.5, "LAK": 12.8}, {"member": "Ta", "r²SCAN": 11.0, "PBEsol": 11.3, "RPBE": 10.7, "LAK": 10.4}, {"member": "W", "r²SCAN": 12.6, "PBEsol": 12.8, "RPBE": 12.5, "LAK": 12.1}, {"member": "Re", "r²SCAN": 16.3, "PBEsol": 16.4, "RPBE": 16.4, "LAK": 15.9}, {"member": "Ir", "r²SCAN": 26.6, "PBEsol": 26.3, "RPBE": 26.6, "LAK": 26.7}, {"member": "Pt", "note": "In r²SCAN it's only metastable, since the same atoms are 0.09 eV lower as a pair: Pt on one of Co's sites, near Co on the Si site. But that pair is the higher in PBEsol and RPBE.", "r²SCAN": 28.4, "PBEsol": 27.9, "RPBE": 28.1, "LAK": 28.9}], "agreement": {"margin": 0.1, "PBEsol against r²SCAN": {"on_each_member's_sign": {"agree": 37, "disagree": 0}, "on_each_pair's_order": {"agree": 644, "disagree": 13, "too_close_to_tell": 9}, "mean_difference": 0.0788, "mean_absolute_difference_as_percent_of_the_mean_size": 3.4, "mean_absolute_difference_in_changes_between_members_as_percent_of_their_mean_size": 7.8}, "RPBE against r²SCAN": {"on_each_member's_sign": {"agree": 37, "disagree": 0}, "on_each_pair's_order": {"agree": 646, "disagree": 11, "too_close_to_tell": 9}, "mean_difference": 0.0622, "mean_absolute_difference_as_percent_of_the_mean_size": 2.8, "mean_absolute_difference_in_changes_between_members_as_percent_of_their_mean_size": 6.5}, "LAK against r²SCAN": {"on_each_member's_sign": {"agree": 35, "disagree": 0}, "on_each_pair's_order": {"agree": 591, "disagree": 0, "too_close_to_tell": 4}, "mean_difference": 0.0625, "mean_absolute_difference_as_percent_of_the_mean_size": 2.3, "mean_absolute_difference_in_changes_between_members_as_percent_of_their_mean_size": 4.4}}}]}